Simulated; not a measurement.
{"formula": "Ca7Ag2Au2", "space_group": "Imm2", "property": "optical response and colour of a metal", "method": {"name": "r²SCAN", "program": "dft", "known_error": "In our tests on 21 metals, its reflectance near 633 nm missed the measured one by 4 percentage points in the median, but by 19 to 28 in copper, TiN and AuAl₂, and in an earlier test by 38 in VN."}, "notes": ["The spectrum is that of independent particles, without local fields or spin–orbit coupling. The free electrons' damping isn't calculated, but taken as 0.1 eV. The transitions between bands are smeared by 0.1 eV, and their lifetimes, which would smooth peaks and dips, are left out.", "A reflectance is a flat surface's at normal incidence, and the colour is that of its mirror reflection in daylight. They and ε are means over polarisations. The film is free-standing and has that mean ε, and the sunlight is AM1.5G. The sphere is far smaller than the wavelength, and a value for a range is a mean over photon energy.", "The lowest plasmon is taken as the first energy at which ε₁ rises through zero with an ε₂ under 2, or under 5 if that zero is sharp. The strongest peak of energy loss can lie far higher."], "values": {"unscreened_plasma_energy_of_free_electrons_eV": 3.27, "least_unscreened_plasma_energy_over_polarisations_eV": 3.06, "polarisation_of_plasmon_and_onset": "along c", "lowest_plasmon_eV": 4.01, "interband_onset_eV": null, "width_of_clear_window_above_plasmon_eV": 0.0, "reflectance_percent": {"450 nm": 63, "550 nm": 74, "633 nm": 75, "650 nm": 74}, "permittivity_at_633_nm": {"ε1": -12, "ε2": 8.2}, "interband_ε2": {"0.5 eV": 65, "0.75 eV": 42, "1 eV": 31, "1.25 eV": 24, "1.5 eV": 19, "2 eV": 7.5, "3 eV": 2.8, "5 eV": 3.4}, "plasmonic_quality_−ε1/ε2_at_633_nm": 1.4, "colour_CIELAB": {"L*": 89, "a*": -3, "b*": 8, "C*": 8}, "sunlight_absorbed_by_an_opaque_piece_percent": 29, "daylight_through_a_10_nm_film_percent": 50, "width_of_hyperbolic_range_eV": 0.0, "absorption_of_a_small_sphere_in_water_um2_per_um3": {"400 to 700 nm": 55, "700 to 1350 nm": 5.0}, "mean_interband_ε2_from_800_to_2500_nm": 34}, "structure": {"cell": {"a": 4.25, "b": 15.786, "c": 9.694}, "sites": [["Ca", "2a", 0, 0, 0], ["Ca", "4d", 0, 0.1094, 0.4029], ["Ca", "4d", 0, 0.3176, 0.6177], ["Ca", "4d", 0, 0.3696, 0.2311], ["Ag", "4d", 0, 0.2372, 0.913], ["Au", "2a", 0, 0, 0.6694], ["Au", "2b", 0, 0.5, 0.7313]], "relaxed_in": "r²SCAN", "starting_structure": "a calculated one from the Alexandria database"}, "ground_state": {"method": "r²SCAN", "program": "dft", "energy_above_hull_meV_per_atom": 28, "magnetic_order": "none"}, "notes_on_the_results": {"notes": ["The free electrons' plasma energy is 3.27 eV (3.3 along a, 3.1 along b and 3.5 along c). The plasmon is given for light polarised along c, where the crystal conducts best. With the transitions between bands, the lowest plasmon lies at 4.01 eV, where that polarisation's ε₁ rises through zero and ε₂, with the free electrons' part, is 1.7. By axis, the lowest plasmons are: 3.81 eV along a, 4.06 eV along b and 4.01 eV along c.", "Up to 8 eV, the mean ε₂ of the transitions between bands has a local peak of 4.5 at 5.7 eV. For light polarised along c, the ε₂ of the transitions between bands is already over 1 at 0.3 eV, the lowest energy that is looked at, so no onset is given. It is over 1 at the plasmon, so no clear window, in which it would stay under 1, opens there.", "At 633 nm, depending on the polarisation, it reflects 74% along a, 76% along b and 74% along c, a contrast of 2 points.", "Between 0.5 and 5 eV, a small sphere of it in water absorbs with its most prominent peak at 3.16 eV, where its cross-section for each volume is 121 μm² per μm³ and ε is −2.8 + 2.4i for the polarisation that absorbs most. The sphere's plasmon needs ε₁ near −3.5 and a small ε₂.", "From 3.81 eV to 4.06 eV, ε₁ is negative for one polarisation and positive for another, and that is the widest of several such stretches. But to count as hyperbolic it has to be larger in size than ε₂ in both, and no such range is 0.05 eV wide. Within that stretch it comes nearest at 3.93 eV, where ε is 0.45 + 1.9i along a, −0.37 + 1.6i along b and −0.18 + 1.6i along c."]}, "run_times": {"this_property": ["r²SCAN single point with independent-particle optics (11 atoms, 216 k-points, 108-point k-mesh for the optics, 198 bands, k·p interpolation between the k-points): 2.8 min on 4 vCPUs (AMD EPYC)."]}}